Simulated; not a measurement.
{"formula": "Hf2CoPt", "space_group": "Cmcm", "property": "magnetic ground state among collinear orders", "method": {"name": "r²SCAN", "program": "dft", "known_error": "On metals of V to Ni other than oxides and halides in our tests, it told rightly whether a magnet has a net moment or is an antiferromagnet in 82 of 96, made strong magnets' net moments 14% too large on average, and gave moments to 13 of 22 that have no magnetic order. Its competing phases and elements may have used any of our builds. Put on one zero, their energies agreed within 0.13 meV per atom in nine of ten, but about one magnetic run in fifty ended in another state."}, "notes": ["The moments are spins alone, and a site's is that within a sphere whose radius is about 0.4 of its atom's shortest bond.", "A label such as Hf1 counts that element's sites, in the structure's order.", "The values with spin–orbit coupling rest on a further run, with no atom moved and the spins started along c. All the others leave it out.", "r²SCAN puts the magnetic metals Cr, Fe and Co too low in energy beside many of their compounds, so one that has been made can seem unstable, most of all where that element is among its competing phases.", "Plain r²SCAN's moments in the antiferromagnetic metals that we tested were about right where the measured ones are large, but 1 to 2 μB too high where those are about 2 μB or less. Plain r²SCAN also gives moments, small or large, to many metals that have no magnetic order."], "caution": "Some of these results are doubtful; see the notes after them.", "values": {"magnetic_order": "antiferromagnetic", "kind_of_order_is_decided_in_this_method": false, "net_moment_μB_per_formula_unit": 0.0, "site_moments_μB": {"Hf1": [0.12, -0.12], "Co": [1.55, -1.55]}, "with_spin_orbit": {"sizes_of_spin_moments_μB": {"Co": 1.55}}, "without_it_on_the_same_k_points": {"sizes_of_spin_moments_μB": {"Co": 1.55}}, "list_of_orders": [{"order": "parallel spins", "energy_meV_per_magnetic_atom": 0}, {"order": "the ground state's order (spins opposed in none of the Co–Co pairs at 3.28 Å and all at 7.77 Å)", "energy_meV_per_magnetic_atom": 0.2}, {"order": "spins opposed in 1/8 of the Co–Co pairs at 3.28 Å and 3/4 at 7.77 Å", "energy_meV_per_magnetic_atom": 29}, {"order": "spins opposed in 1/4 of the Co–Co pairs at 3.28 Å and 1/4 at 7.77 Å", "energy_meV_per_magnetic_atom": 39}, {"order": "spins opposed in all of the Co–Co pairs at 3.28 Å and half at 7.77 Å", "energy_meV_per_magnetic_atom": 135}]}, "structure": {"cell": {"a": 3.269, "b": 19.401, "c": 4.411}, "sites": [["Hf", "4c", 0, 0.0551, 0.25], ["Hf", "4c", 0, 0.8102, 0.25], ["Co", "4c", 0, 0.4367, 0.25], ["Pt", "4c", 0, 0.6671, 0.25]], "relaxed_in": "r²SCAN", "starting_structure": "a calculated one from the Alexandria database"}, "ground_state": {"method": "r²SCAN", "program": "dft", "energy_above_hull_meV_per_atom": 50}, "notes_on_the_results": {"notes": ["By their coarse meshes of k-points, the list's energies can be several meV off.", "The magnetic order is undecided, since the lowest states are too close to rank with confidence. One of them has a net moment of 1.0 μB per formula unit, and the values are for another. Spins are parallel out to 7.32 Å, and opposed in all of the Co–Co pairs at 7.75 Å and in none at 7.78 Å. The spins form (010) layers 2.5 to 7.2 Å apart, two up and two down.", "This is the lowest state found from 11 collinear starts. The list's distances and energies, per Co, are from rougher runs with fewer k-points, on the structure relaxed from parallel spins. With the two compared states relaxed and with the full k-points, this state lies 0.9 meV per Co below parallel spins. The list leaves out further states, from +66 up."]}}